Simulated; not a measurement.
{"formula": "Na3FeSiO4(BO3)", "space_group": "P2_1/m", "property": "band gap", "method": {"name": "HSE06, without phonons or spin–orbit coupling", "program": "dft", "known_error": "In our tests on 44 magnetic insulators of 3d metals, HSE06 missed the measured gap, mostly an edge of absorption, by 0.7 eV on average, and was usually too wide."}, "notes": ["Whether the gap is direct is judged in the zone of the magnetic cell, which is twice as large as the crystal's primitive cell and folds its bands.", "HSE06 can hold up moments and open a false gap in a compound that is really a metal, as many with one d electron or a mixed valence are.", "The remaining notes are on the crystal's structure and ground state.", "r²SCAN+U can choose the wrong magnetic order, or give one to a crystal that really has none."], "values": {"band_gap_eV": 1.49, "gap_type": "indirect", "least_direct_gap_eV": 1.54, "sizes_of_the_largest_moments_within_atomic_spheres_μB": {"Fe": 3.59, "O": 0.12}}, "structure": {"cell": {"a": 5.134, "b": 6.702, "c": 8.778, "beta": 92.13}, "sites": [["Na", "2e", 0.2243, 0.25, 0.0885], ["Na", "4f", 0.2603, 0.5121, 0.7318], ["Fe", "2e", 0.7884, 0.25, 0.6602], ["Si", "2e", 0.2774, 0.25, 0.4215], ["B", "2e", 0.7246, 0.25, 0.9327], ["O", "2e", 0.1177, 0.25, 0.5782], ["O", "2e", 0.5293, 0.25, 0.8185], ["O", "2e", 0.5904, 0.25, 0.4744], ["O", "2e", 0.6865, 0.25, 0.0813], ["O", "2e", 0.9651, 0.25, 0.8667], ["O", "4f", 0.2149, 0.0564, 0.3162]], "relaxed_in": "r²SCAN+U (U = 2.5 eV on Fe)", "starting_structure": "a calculated one from the Materials Project"}, "ground_state": {"method": "r²SCAN+U", "program": "dft", "energy_above_hull_meV_per_atom": 41, "band_gap_eV": 0.53, "magnetic_order": "antiferromagnetic"}, "run_times": {"this_property": ["HSE06 single point with band energies (52 atoms, 12 k-points, bands at 9 k-points, spin-polarised): 2.5 min on 32 vCPUs (Intel Xeon)."]}}